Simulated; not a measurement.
{"formula": "Rb2PbNiBr6", "space_group": "Fm-3m", "property": "band gap", "method": {"name": "HSE06, without phonons or spin–orbit coupling, but for the values that name the coupling", "program": "dft", "known_error": "In our tests on 44 magnetic insulators of 3d metals, HSE06 missed the measured gap, mostly an edge of absorption, by 0.7 eV on average, and was usually too wide."}, "notes": ["Whether the gap is direct is judged in the zone of the magnetic cell, which is twice as large as the crystal's primitive cell and folds its bands.", "Excitations within a partly filled d shell can absorb light far below this gap.", "That is with the moments along c, and is only an estimate, since a magnet's band edges may be other states in the two methods.", "The remaining notes are on the crystal's structure and ground state.", "r²SCAN+U+rVV10 can choose the wrong magnetic order, or give one to a crystal that really has none."], "structure": {"cell": {"a": 10.945}, "sites": [["Rb", "8c", 0.25, 0.25, 0.25], ["Pb", "4a", 0, 0, 0], ["Ni", "4b", 0.5, 0.5, 0.5], ["Br", "24e", 0.2673, 0, 0]], "relaxed_in": "r²SCAN+U+rVV10 (U = 2.4 eV on Ni)", "starting_structure": "a calculated one from the Open Quantum Materials Database"}, "values": {"band_gap_eV": 2.68, "gap_type": "indirect", "least_direct_gap_eV": 2.81, "band_gap_with_spin_orbit_eV": 2.53, "sizes_of_the_largest_moments_within_atomic_spheres_μB": {"Ni": 1.62}}, "ground_state": {"method": "r²SCAN+U+rVV10", "program": "dft", "energy_above_hull_meV_per_atom": 58, "band_gap_eV": 2.05, "band_gap_with_spin_orbit_eV": 1.9, "magnetic_order": "antiferromagnetic"}, "notes_on_the_results": {"notes": ["The gap with spin–orbit coupling is HSE06's, less the 0.15 eV that the coupling takes from the gap in r²SCAN+U+rVV10 on this structure."]}, "run_times": {"this_property": ["HSE06 single point with band energies (20 atoms, 16 k-points, bands at 3 k-points, spin-polarised): 83 s on 16 vCPUs (Intel Xeon)."]}}